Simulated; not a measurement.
{"formula": "SnSe2", "space_group": "P-3m1", "property": "self-trapping of a carrier as a small polaron", "of": {"carrier": "hole"}, "method": {"name": "r²SCAN+rVV10 supercell at one k-point, searched from several distortions in PBEsol, with the carrier's self-interaction avoided by taking its energy from an orbital of the distorted, neutral cell and its forces from a run with a twentieth of it, and corrected for the cell's size", "program": "VASP 6.6.1, with our DFT code for the permittivities, and pydefect 0.10.1 for the correction", "known_error": "In 34 cases in oxides and halides, of which only three were free holes, it agreed with measurement on whether a carrier traps itself."}, "notes": ["A starting distortion around a single atom was calculated for Se, and for no other element.", "The values leave out spin–orbit coupling."], "caution": "The crystal's structure or ground state is in some doubt; see the notes after the results.", "values": {"trapping_energy_eV": 0.0}, "structure": {"cell": {"a": 3.825, "c": 6.232}, "sites": [["Sn", "1a", 0, 0, 0], ["Se", "2d", "1/3", "2/3", 0.2529]], "relaxed_in": "r²SCAN+rVV10", "starting_structure": "a measured one from the Crystallography Open Database"}, "ground_state": {"method": "r²SCAN+rVV10", "program": "our DFT code", "energy_above_hull_meV_per_atom": 0, "magnetic_order": "none"}, "notes_on_the_results": {"notes": ["The supercell has 54 atoms, and its images lie 11.5 Å apart. In that cell, at one mean-value k-point, away from Γ, VASP relaxed three starting distortions with PBEsol, in which none bound the hole, and then the likeliest of them with r²SCAN+rVV10. In r²SCAN+rVV10, at that k-point, the undistorted cell's highest filled orbital is 95% on Se and 5% on Sn, counting only what lies within spheres about the atoms.", "No self-trapped hole was found. Held on a pair of Se that were 3.77 Å apart, it costs 0.18 eV more than a free hole at the valence-band top, and is on the verge of spreading out. So the trapping energy is given as 0. A large polaron, wider than the cell, isn't ruled out.", "The remaining notes are on the crystal's structure and ground state.", "At its size, the gap in r²SCAN+rVV10 is typically 20 to 40% too narrow, by our tests, and can be under half the real one."]}, "run_times": {"this_property": ["Our DFT code, r²SCAN single point, 2 runs (3 atoms): 4 s (144 k-points) and 5 s (576 k-points) on 4 vCPUs (AMD EPYC).", "Our DFT code, r²SCAN single point with band energies, 3 runs (3 atoms, 320 k-points): from 4 s (bands at 36 k-points) to 6 s (bands at 192 k-points) on 4 vCPUs (AMD EPYC), summing to 15 s.", "Our DFT code, r²SCAN DFPT Γ-point phonons, permittivity and Born charges with their ground state (3 atoms, 320 k-points, 320-point k-mesh for the density and further k-points of its own for the field's response): 48 s on 4 vCPUs (AMD EPYC).", "pydefect, finite-size charge corrections, 2 runs: 2 to 3 s each on 4 vCPUs (AMD EPYC)."]}}